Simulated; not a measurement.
{"formula": "HfZrO4", "space_group": "P2_1", "property": "point defect", "of": {"defect": "Al on Hf's site"}, "method": {"name": "r²SCAN supercell at one k-point, searched from several starting structures in PBEsol, relaxed in VASP, given its energies by single points in our DFT code, corrected for its size, and set against HSE06's band edges, with VASP's changes of energy in a larger supercell of 192 atoms", "program": "VASP 6.6.1 for the supercells' structures, with our DFT code for their energies, our DFT code for the band edges and the permittivity, and pydefect 0.10.1 for the correction", "known_error": "Twenty-four acceptors' levels were 0.26 eV from measured ones on average, and mostly too deep; formation energies were 0.5 eV off for Schottky and Frenkel pairs, nearly all in halides, and a like calculation of neutral oxygen vacancies was 0.8 eV off; those tests had no larger supercell, with which 21 acceptors' error fell from 0.22 to 0.16 eV. All those tests but the oxygen vacancies' had VASP's energies for the supercells, and not our DFT code's. The cells weren't relaxed again in our DFT code, which would usually change the energies only slightly. A capture's relaxation and emission peak are more sensitive to that."}, "notes": ["Charges from +1 to −1 were calculated, in a supercell of 96 atoms whose images lie 10.5 Å apart. There, at one mean-value k-point, away from Γ, VASP relaxed 25 defect structures with PBEsol, and then, with r²SCAN, the best at each charge that the defect held. A relaxation stops, often at its first step in the second functional, once it is predicted to gain under 4 meV more in the first or 8 meV in the second, and that gain is counted. One that runs out of steps may have up to 50 meV left. The size correction (after Kumagai and Oba) uses a static permittivity of 20 to 26 by axis.", "This Al has no valence electron left to give once the defect's charge is −1, so at +1 the further holes are on the host's atoms, some of which may have formed a new bond. Only the nearest neighbours are listed, so longer bonds may be left out. HSE06 often makes so wide a gap too narrow, by a few tenths of an eV or, in the widest, by over 2 eV, so levels may lie further from one edge or both than is given, and one just inside the true gap may be missed. The edges' error also passes into the formation energies of charged states, and of those with a shallow or localised carrier.", "The remaining notes are on the crystal's structure and ground state.", "The gap in r²SCAN is typically 20 to 30% too narrow, by our tests."], "structure": {"cell": {"a": 5.051, "b": 5.078, "c": 5.267, "beta": 90.03}, "sites": [["Hf", "2a", 0.2324, 0, 0.032], ["Zr", "2a", 0.2341, 0.5011, 0.4687], ["O", "2a", 0.0367, 0.2498, 0.7327], ["O", "2a", 0.0386, 0.7501, 0.7709], ["O", "2a", 0.428, 0.1387, 0.3662], ["O", "2a", 0.4338, 0.6433, 0.133]], "relaxed_in": "r²SCAN", "starting_structure": "an ordered model of a disordered alloy, made by putting other elements into a structure from the Materials Project or the Crystallography Open Database and relaxing it with the learned potential PET-OMat"}, "values": {"host_band_gap_eV": 5.71, "stable_charges": [1, -1], "further_charges_may_be_stable": true, "transition_levels": [{"charges": "+1/-1", "above_valence_band_eV": 1.19, "below_conduction_band_eV": 4.52}], "formation_energy_with_fermi_level_at_valence_band_top_eV": {"+1": 1.38, "0": 2.65, "-1": 3.75}, "formation_energy_with_fermi_level_in_mid_gap_eV": 0.9, "growth_for_these_energies": {"favours_the_defect": "most", "chemical_potentials_from_elements_at_0_K_eV": {"Al": -6.62, "Hf": -9.21}, "in_equilibrium_with": ["the phases into which the crystal would decompose, in its place", "O₂ gas at 1000 K and 1 bar", "solid ZrO₂ from the Materials Project", "solid Al₂O₃ from the Materials Project"]}, "capture_of_a_carrier": {"charge_before": 0, "captures": "electron", "zero_phonon_line_eV": 4.6, "relaxation_energy_eV": null, "mean_phonon_energy_meV": null, "huang_rhys_factor": null, "classical_barrier_to_nonradiative_capture_eV": null, "emission_peak_if_radiative_eV": null, "emission_width_at_300_K_eV": null}}, "ground_state": {"method": "r²SCAN", "program": "our DFT code", "energy_above_hull_meV_per_atom": 19, "magnetic_order": "none"}, "notes_on_the_results": {"notes": ["Aligned by the mean electrostatic potential, HSE06's valence-band top lies 0.72 eV below r²SCAN's, and its conduction-band bottom 0.42 eV above r²SCAN's, whose gap is 4.57 eV with the supercell's settings. These values leave out spin–orbit coupling, which narrows the ground state's gap by 0.03 eV. Unless it is said below, a deep level stays put while those edges move, so its depth changes by that edge's shift.", "The formation energies and levels are from single points in our DFT code with r²SCAN, at the same k-point, on the structures that VASP relaxed: the perfect cell's and the defect's at charges of +1, 0 and −1. The elements' energies are our DFT code's too, as the chemical potentials are. The structures, the spins, the orbitals that decide which states count, the changes in the larger supercell and the relaxation that follows a capture are VASP's. So are r²SCAN's own gap and band edges above, and the energy by which the perfect crystal traps a carrier, which therefore compares only roughly with the energies here.", "With r²SCAN, VASP also relaxed the states that are stable or nearly so in a larger supercell, of 192 atoms whose images lie 14.3 Å apart, and corrected them likewise. That changed their energies by 0.00 eV at +1, +0.03 eV at 0 and +0.03 eV at −1. The results include those changes, while the structures, the relaxation that follows a capture and any other state's energy are the first cell's. Counting from the valence-band top, the first cell alone gave (+1/−1) at 1.17 eV.", "The level (+1/−1) takes more than one electron at once, but there the charge 0 lies 0.08 eV higher, so near that a negative U isn't shown.", "At a charge of −1, it has 6 O at 1.91 to 2.14 Å, where Hf had 7 O at 2.03 to 2.25 Å, and lies 0.3 Å off the site. At a charge of +1, it has 6 O at 1.84 to 2.21 Å, where Hf had 7 O at 2.03 to 2.25 Å, and lies 0.4 Å off the site, and one O atom has moved 1.0 Å off its site.", "These energies put the crystal 19 meV per atom above its competing phases of other formulas, which is within the functional's error, so it is taken as level with them, which narrows the chemical potentials' range or fixes them.", "At a charge of 0 the defect can capture an electron from the conduction-band bottom, which frees 4.60 eV. The energy that the atoms then give to phonons is too sensitive to the small forces that were left on the initial structure, so it isn't given, and nor is what follows from it. Any error in HSE06's gap passes into these energies. This capture is at the level (0/−1), 1.10 eV above the valence-band top and 4.60 eV below the conduction-band bottom. That isn't among the levels above, since the state at a charge of 0 misses being stable by 0.08 eV where it comes nearest. In that state, with one unpaired electron and 59% of the atoms' spin on one O, it has 6 O at 1.93 to 2.05 Å, where Hf had 7 O at 2.03 to 2.25 Å, and lies 0.3 Å off the site. The electron is taken from its band's edge, though by this method it first traps itself in this crystal, by 0.38 eV, which would lower the zero-phonon line by as much.", "O₂ is taken as no richer than at 1000 K and 1 bar, and all else is at 0 K. With the Fermi level less than 1.96 eV below the conduction-band bottom its energy is below zero, so it would form until it had pushed the Fermi level back."]}, "run_times": {"this_property": ["Our DFT code, r²SCAN single point, 5 runs: from 17 s (12 atoms, 90 k-points) to 81 s (96 atoms, 1 k-point, spin-polarised) on 4 vCPUs (Intel Xeon), summing to 3.8 min.", "Our DFT code, HSE06 single point with band energies (12 atoms, 36 k-points, bands at 9 k-points): 2.0 min on 16 vCPUs (AMD EPYC).", "Our DFT code, r²SCAN single point with band energies (12 atoms, 128 k-points, bands at 4 k-points): 21 s on 4 vCPUs (Intel Xeon).", "Our DFT code, r²SCAN DFPT Γ-point phonons, permittivity and Born charges with their ground state (12 atoms, 90 k-points, 90-point k-mesh for the density and further k-points of its own for the field's response): 1.8 min on 4 vCPUs (Intel Xeon 6975P-C).", "pydefect, finite-size charge corrections, 28 runs: 2 to 3 s each on 4 vCPUs (AMD EPYC), summing to 65 s.", "Its runs, timed or not, include those on the perfect crystal, and any on an element, but not those behind its hull of competing phases."]}}